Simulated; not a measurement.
{"formula": "CuMgGe2O6", "space_group": "C2/c", "property": "electric field gradients and quadrupole couplings", "method": {"name": "r²SCAN+U (U = 3 eV on Cu)", "program": "dft", "known_error": "In our tests on 74 crystals, none a known magnet or with a U, 83 quadrupole couplings lay typically 10% from the measured ones, but small ones can be far off, and in four salts with nearly degenerate d orbitals Fe's Mössbauer splittings were mostly 1.6 to 3 times too large."}, "notes": ["The gradients are for atoms at rest. Vzz is the tensor's principal value of largest size. A coupling is the size of eQVzz/h, for the isotope's tabulated quadrupole moment Q (Stone, IAEA, INDC(NDS)-0833, 2021). A site's number counts its element's sites in the structure's order.", "The gradients are those of the magnetic state, whose order, uneven filling of the orbitals or slight distortion can give a site a gradient or an asymmetry that the structure's symmetry forbids. Where it makes a site's atoms differ, the largest is given. An NQR line leaves out the hyperfine field of that order, which would split it.", "The remaining notes are on the crystal's structure and ground state.", "In our tests on ten oxides and oxychlorides of divalent Cu, the gap in r²SCAN with a U missed measured ones by 0.4 eV on average, and was from 1.0 too narrow to 0.4 too wide.", "r²SCAN+U can choose the wrong magnetic order, or give one to a crystal that really has none."], "caution": "Some of these results are doubtful; see the notes after them.", "values": {"sites": {"Cu": {"Vzz_1e21_V_per_m2": 25.0, "asymmetry": 0.15, "Vzz_axis": "towards a neighbouring O", "isotope": "63Cu", "quadrupole_coupling_size_MHz": 133, "highest_NQR_line_MHz": 66.9}, "Mg": {"Vzz_1e21_V_per_m2": -2.77, "asymmetry": 0.1, "isotope": "25Mg", "quadrupole_coupling_size_MHz": 13.3, "highest_NQR_line_MHz": 3.99}, "Ge": {"Vzz_1e21_V_per_m2": -10.0, "asymmetry": 0.53, "isotope": "73Ge", "quadrupole_coupling_size_MHz": 47.5, "highest_NQR_line_MHz": 7.73}, "O1": {"Vzz_1e21_V_per_m2": 9.15, "asymmetry": 0.35, "isotope": "17O", "quadrupole_coupling_size_MHz": 5.66, "highest_NQR_line_MHz": 1.66}, "O2": {"Vzz_1e21_V_per_m2": 11.2, "asymmetry": 0.43, "isotope": "17O", "quadrupole_coupling_size_MHz": 6.92, "highest_NQR_line_MHz": 2.01}, "O3": {"Vzz_1e21_V_per_m2": -11.0, "asymmetry": 0.81, "isotope": "17O", "quadrupole_coupling_size_MHz": 6.81, "highest_NQR_line_MHz": 1.86}}}, "structure": {"cell": {"a": 9.659, "b": 9.165, "c": 5.101, "beta": 102.78}, "sites": [["Cu", "4e", 0, 0.0954, 0.25], ["Mg", "4e", 0, 0.7315, 0.25], ["Ge", "8f", 0.2003, 0.4062, 0.3028], ["O", "8f", 0.1135, 0.0959, 0.6181], ["O", "8f", 0.1194, 0.2619, 0.1209], ["O", "8f", 0.1415, 0.4314, 0.6101]], "relaxed_in": "r²SCAN+U (U = 3 eV on Cu)", "starting_structure": "a calculated one from the Alexandria database"}, "ground_state": {"method": "r²SCAN+U", "program": "dft", "energy_above_hull_meV_per_atom": 36, "magnetic_order": "antiferromagnetic"}, "notes_on_the_results": {"notes": ["By Löwdin's projections, Cu's d orbitals hold 9.22 electrons, and dxy + dx²−y² − (dxz + dyz)/2 − dz² is +0.73, with z along the axis of Vzz. These counts move charge from anions to cations, so they compare only between sites with like neighbours, and to about 0.03 electron. A positive imbalance makes Vzz more positive, but uneven p orbitals, which aren't counted, often outweigh it.", "Where the asymmetry is near 1, Vzz's sign and axis say little.", "The remaining notes are on the crystal's structure and ground state.", "The electrons with a U may settle in several states, and this is the lowest that a search found in this cell."]}, "run_times": {"this_property": ["r²SCAN+U single point with electric field gradients (40 atoms, 96 k-points, spin-polarised): 51 s on 16 vCPUs (AMD EPYC).", "r²SCAN+U single point (40 atoms, 96 k-points, spin-polarised): 64 s on 16 vCPUs (AMD EPYC).", "Together these used 31 vCPU-minutes."]}}